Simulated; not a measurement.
{"formula": "Sr2Ru2GeSi", "space_group": "P4mm", "property": "plasma frequency and Fermi velocity", "method": {"name": "r²SCAN", "program": "The DFT code and BoltzTraP2 26.3.1", "known_error": "In our tests on 28 metals, its plasma frequencies missed the measured ones by 13% in the median and were mostly too high, most of all in the magnets Fe and FeSn, at 1.7 and 2.6 times the measured."}, "notes": ["BoltzTraP2 interpolated the bands from 888 irreducible k-points. The sums over the Fermi surface are at 300 K, without spin–orbit coupling. The plasma frequency is Drude's, unscreened. All electrons are taken to have one mean free path λ, which isn't calculated. Correlations that make electrons heavier are left out."], "caution": "Some of these results are doubtful; see the notes after them.", "values": {"plasma_frequency_eV": 1.45, "rms_fermi_velocity_1e5_m_per_s": 2.75, "resistivity_times_mean_free_path_1e-16_ohm_m2": 67.6, "lowest_plasma_frequency_eV": 1.07, "highest_plasma_frequency_eV": 1.61, "resistivity_times_mean_free_path_along_best_axis_1e-16_ohm_m2": 55.4, "resistivity_times_mean_free_path_along_worst_axis_1e-16_ohm_m2": 120}, "structure": {"cell": {"a": 4.326, "c": 7.489}, "sites": [["Sr", "1a", 0, 0, 0], ["Sr", "1b", 0.5, 0.5, 0.3849], ["Ru", "2c", 0.5, 0, 0.6946], ["Ge", "1a", 0, 0, 0.5323], ["Si", "1b", 0.5, 0.5, 0.8329]], "relaxed_in": "r²SCAN", "starting_structure": "a calculated one from the Open Quantum Materials Database"}, "ground_state": {"method": "r²SCAN", "program": "dft", "energy_above_hull_meV_per_atom": 25, "magnetic_order": "none"}, "notes_on_the_results": {"notes": ["The plasma frequency is 1.61 eV in the ab plane and 1.07 along c, with a root mean square of 1.45. On their own k-mesh, these sums have 0.25 states per eV and atom at the Fermi level.", "The resistivity times λ is 55.4 × 10⁻¹⁶ Ω m² in the ab plane and 120 along c, with a harmonic mean of 67.6.", "In this method it has few carriers, whose number rests on a slight overlap of the bands, so these figures are only rough."]}, "run_times": {"this_property": ["r²SCAN single point with band energies, 2 runs (6 atoms, 384 k-points): 20 s (bands at 65 k-points) and 21 s (bands at 147 k-points) on 4 vCPUs (AMD EPYC).", "r²SCAN single point with band energies, 5 runs (6 atoms, 384 k-points): from 11 s (bands at 320 k-points) to 18 s (bands at 888 k-points) on 16 vCPUs (AMD EPYC), summing to 66 s.", "BoltzTraP2, band interpolation and Boltzmann transport, 4 runs (6 atoms, 6 bands): from 3 s (65 irreducible k-points) to 7 s (888 irreducible k-points) on 4 vCPUs (AMD EPYC), summing to 16 s.", "Together these used 21 vCPU-minutes."]}}